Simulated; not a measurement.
{"material": "Pm-3m YPt₃(110) on P6/mmm YGa₂(10-11)", "family": "joints between two conductors", "design": {"substrate": "YGa2", "film": "YPt3", "fit": 1}, "method": "One abrupt interface between two stoichiometric slabs in vacuum, at 0 K, with the film strained to the substrate. Indices are on the axes of each space group's standard setting. Each crystal was relaxed beforehand in r²SCAN+rVV10 in VASP. The learned potential PET-MAD ranked its faces and endings, and with D3 chose the arrangement, and but for magnetic metals and some other magnets set the film's thinning and inner displacements and each slab's far face, which DFT holds as they are. r²SCAN+rVV10 in our DFT code (PAW, 480 eV, dipole correction) relaxed up to 6 Å on each side of the interface, and the same atoms of each slab alone, for up to three pairs of endings. The values are those of the pair with the highest work of separation less the cost of its two cuts, which is the potential's less what the bare slabs gain in DFT.", "check_against_measurements": {"summary": "The works were compared with published values for 30 pairs. The 6 pairs of solid elements, whose values rest on estimated surface energies, were 0.27 J/m² off (root mean square), but the 24 of a metal on a carbide, nitride or boride, mostly measured as liquid drops and then raised by 28% (the median by which the solid metals' calculated surface energies exceed their liquids' measured surface tensions), were 1.3 J/m² too high on average, and their differences hardly beat predicting none (1.15 against 1.26 J/m²). The work functions of 41 faces, nearly all of elements, were 0.31 eV off, and 0.11 eV too low on average. Works between other compounds, and the distance, are unchecked. About a fifth of the library was added after this comparison: most of its magnets, ordered alloys and semimetals, every crystal of over 24 atoms, and those with Pr, Nd or a noble gas.", "properties": {"work of separation": {"bar": "missed, with an error in a change of 1.18 J/m², against a bar of 0.45 and 1.44 for predicting no change", "least_change_taken_as_resolved": "1.45 J/m²"}, "contact potential": {"bar": "missed, with an error in a change of 0.41 eV, against a bar of 0.30 and 0.82 for predicting no change", "least_change_taken_as_resolved": "0.45 eV"}}}, "warnings": ["Nothing tests how far the two crystals would react in time, or whether this interface could be grown. Other faces, endings or oxygen contents can give very different values."], "caution": "Some of these results are doubtful; see the notes after them.", "substrate": {"formula": "YGa2", "space_group": "P6/mmm", "lattice_lengths_A": [4.164, 4.164, 4.111], "face": "(10-11)", "cells_in_the_ending": 1, "outer_planes_before_relaxing": "Ga, Y at 0.5 Å, Ga at 0.9 Å, Ga at 2.7 Å", "on_the_relaxed_bare_face": "each element's outermost atom lies at a depth of 0.0 Å for Ga and 0.4 Å for Y", "bare_work_function_eV": 4.17}, "film": {"formula": "YPt3", "space_group": "Pm-3m", "lattice_lengths_A": [4.088, 4.088, 4.088], "face": "(110)", "cells_in_the_ending": 1, "outer_planes_before_relaxing": "Pt₂, YPt at 1.4 Å, Pt₂ at 2.9 Å", "on_the_relaxed_bare_face": "each element's outermost atom lies at a depth of 0.0 Å for Pt and 1.3 Å for Y", "note": "The lattice lengths are the unstrained crystal's, and the bare levels the strained film's.", "bare_work_function_eV": 5.03}, "fit": "4 cells of YPt₃(110) on 4 of YGa₂(10-11), with [1-10] along [11-2-3], in 91.1 Å² and 124 atoms; the film is strained by +1.2% and −4.8% in the plane and +2.3% along its normal", "values": {"work_of_separation_J_per_m2": 4.11, "shortest_distance_across_A": 2.38, "contact_potential_eV": 0.85}, "standard_errors": {}, "definitions": {"work_of_separation_J_per_m2": "The energy to part the interface into two relaxed slabs, with the film still strained.", "shortest_distance_across_A": "The shortest distance between an atom of the substrate and one of the film.", "contact_potential_eV": "The film's work function less the substrate's, on the bare faces that join."}, "search": ["the learned potential PET-MAD, with D3's dispersion, relaxed 32 placings of 3 pairs of endings, and has a work of separation of 4.23 J/m² for this one", "YGa₂ ends, before relaxing and in one cell of its face, in Ga, Y at 0.5 Å, Ga at 0.9 Å, Ga at 2.7 Å", "YPt₃ ends, before relaxing and in one cell of its face, in Pt₂, YPt at 1.4 Å, Pt₂ at 2.9 Å"], "other_endings": ["in the same DFT with YPt₃ ending in Pt, YPt at 1.4 Å, Pt₂ at 2.9 Å (the cut goes through a plane of Pt₂, and leaves it partly filled, with Pt), which ranks 1.03 J/m² behind: contact potential +0.05 eV and work of separation 3.06 J/m², with a bare work function of 4.22 eV for YPt₃ and Pt–Ga nearest across (its joined cell's furthest atom, of Pt, moved 1.85 Å; less sure, for a rearranged joined cell)"], "bonding": "shortest distance across 2.38 Å (Pt–Ga, the film's atom first); contacts within 1.17 times their covalent radii and 0.7 Å of both atoms' shortest: Pt–Ga 20.9 per nm² at 2.38–2.84 Å, Pt–Y 14.3 per nm² at 2.72–3.22 Å, Y–Y 1.1 per nm² at 3.55 Å", "structure": {"cell_A": [[-2.082, 5.468, 0.0], [-14.573, -5.468, 0.0], [0.0, 0.0, 38.4]], "symbols": "Ga Y Ga Ga Y Ga Ga Y Ga Ga Y Ga Ga Y Ga Ga Y Ga Ga Y Ga Ga Y Ga Ga Y Ga Ga Y Ga Ga Y Ga Ga Y Ga Ga Y Ga Ga Y Ga Ga Y Ga Ga Y Ga Ga Y Ga Ga Y Ga Ga Y Ga Ga Y Ga Y Pt Pt Pt Y Pt Pt Pt Y Pt Pt Pt Y Pt Pt Pt Y Pt Pt Pt Y Pt Pt Pt Y Pt Pt Pt Y Pt Pt Pt Y Pt Pt Pt Y Pt Pt Pt Y Pt Pt Pt Y Pt Pt Pt Y Pt Pt Pt Y Pt Pt Pt Y Pt Pt Pt Y Pt Pt Pt", "substrate_atoms": 60, "positions_from_the_learned_potential_A": [[-8.34, -2.13, 7.43], [-8.34, 1.32, 7.83], [-6.26, -0.99, 8.08], [-10.41, 0.6, 10.01], [-8.33, -1.66, 10.52], [-8.33, 1.44, 10.94], [-8.33, 3.05, 12.73], [-10.41, 0.71, 13.18], [-8.33, -1.63, 13.63], [-8.3, 0.03, 15.37], [-6.26, -2.34, 15.94], [-10.41, 0.83, 16.26], [-8.6, -2.8, 17.96], [-12.05, -0.15, 18.54], [-6.94, -1.94, 19.5], [-6.26, 3.34, 7.43], [-4.17, 1.32, 7.83], [-4.17, 4.48, 8.08], [-6.25, 0.6, 10.01], [-6.25, 3.81, 10.52], [-4.17, 1.44, 10.94], [-4.16, 3.05, 12.73], [-6.25, 0.71, 13.18], [-6.25, 3.84, 13.63], [-4.17, -0.14, 15.61], [-4.16, 3.05, 15.93], [-6.26, 0.9, 16.31], [-6.16, 2.1, 18.49], [-8.52, 0.41, 18.51], [-3.99, 3.07, 18.99], [-2.09, 3.34, 7.43], [-14.58, -4.15, 7.83], [-14.58, -0.99, 8.08], [-2.09, 0.6, 10.01], [-2.08, 3.81, 10.52], [-14.58, -4.03, 10.94], [-14.57, -2.42, 12.73], [-2.08, 0.71, 13.18], [-2.08, 3.84, 13.63], [-14.54, -5.43, 15.34], [-14.57, -2.43, 15.8], [-2.03, 0.71, 16.36], [-1.95, 2.53, 17.98], [-3.83, -0.13, 18.87], [-14.62, -1.63, 18.79], [-12.5, -2.13, 7.43], [-12.5, 1.32, 7.83], [-10.42, -0.99, 8.08], [-14.58, 0.6, 10.01], [-12.49, -1.66, 10.52], [-12.5, 1.44, 10.94], [-10.41, -2.42, 12.73], [-14.57, 0.71, 13.18], [-12.49, -1.63, 13.63], [-12.51, 0.13, 15.3], [-10.47, -2.34, 15.82], [-14.56, 0.53, 16.53], [-12.55, -2.89, 17.85], [-14.57, -4.97, 18.89], [-10.75, -2.87, 19.53], [-14.52, -4.47, 30.97], [-15.56, -1.74, 30.73], [-2.27, 1.63, 29.55], [-3.35, 4.46, 29.55], [-15.56, -1.74, 27.95], [-14.52, -4.47, 28.03], [-3.33, 4.42, 26.5], [-2.29, 1.67, 26.5], [-14.52, -4.48, 25.01], [-15.55, -1.74, 25.0], [-2.29, 1.71, 23.5], [-3.32, 4.41, 23.54], [-15.55, -1.72, 21.97], [-14.52, -4.45, 22.01], [-3.53, 4.59, 20.76], [-2.29, 1.69, 20.48], [-3.59, -0.37, 30.97], [-4.63, 2.36, 30.73], [-5.91, 0.26, 29.55], [-6.99, 3.09, 29.55], [-4.63, 2.36, 27.95], [-3.59, -0.37, 28.03], [-6.97, 3.05, 26.5], [-5.93, 0.3, 26.5], [-3.58, -0.36, 25.02], [-4.63, 2.37, 25.02], [-5.96, 0.34, 23.57], [-6.98, 3.07, 23.55], [-4.65, 2.34, 22.07], [-3.71, -0.31, 22.07], [-6.94, 3.16, 20.61], [-6.12, 0.28, 20.42], [-7.24, -1.74, 30.97], [-8.27, 0.99, 30.73], [-9.56, -1.1, 29.55], [-10.63, 1.72, 29.55], [-8.27, 0.99, 27.95], [-7.23, -1.74, 28.03], [-10.62, 1.68, 26.5], [-9.57, -1.06, 26.5], [-7.24, -1.74, 25.05], [-8.28, 1.0, 25.03], [-9.57, -1.06, 23.56], [-10.62, 1.66, 23.54], [-8.29, 1.05, 22.11], [-7.24, -1.71, 22.11], [-10.62, 1.69, 20.45], [-9.49, -1.08, 20.61], [-10.88, -3.1, 30.97], [-11.92, -0.38, 30.73], [-13.2, -2.47, 29.55], [-14.28, 0.36, 29.55], [-11.92, -0.37, 27.95], [-10.88, -3.11, 28.03], [-14.26, 0.32, 26.5], [-13.22, -2.43, 26.5], [-10.89, -3.12, 25.03], [-11.92, -0.39, 25.01], [-13.22, -2.45, 23.49], [-14.25, 0.27, 23.52], [-11.88, -0.44, 22.07], [-10.85, -3.2, 22.09], [-14.18, 0.3, 20.45], [-13.1, -2.64, 20.47]], "relaxed_positions_A": [[-8.34, -2.13, 7.43], [-8.34, 1.32, 7.83], [-6.26, -0.99, 8.08], [-10.41, 0.6, 10.01], [-8.33, -1.66, 10.52], [-8.33, 1.44, 10.94], [-8.33, 3.05, 12.73], [-10.41, 0.71, 13.18], [-8.33, -1.63, 13.63], [-8.32, 0.0, 15.4], [-6.25, -2.36, 15.93], [-10.41, 0.83, 16.28], [-8.6, -2.78, 17.98], [-12.03, -0.15, 18.58], [-6.98, -1.95, 19.59], [-6.26, 3.34, 7.43], [-4.17, 1.32, 7.83], [-4.17, 4.48, 8.08], [-6.25, 0.6, 10.01], [-6.25, 3.81, 10.52], [-4.17, 1.44, 10.94], [-4.16, 3.05, 12.73], [-6.25, 0.71, 13.18], [-6.25, 3.84, 13.63], [-4.16, -0.12, 15.58], [-4.16, 3.04, 15.94], [-6.26, 0.84, 16.33], [-6.16, 2.14, 18.42], [-8.52, 0.41, 18.56], [-4.0, 3.04, 19.05], [-2.09, 3.34, 7.43], [-14.58, -4.15, 7.83], [-14.58, -0.99, 8.08], [-2.09, 0.6, 10.01], [-2.08, 3.81, 10.52], [-14.58, -4.03, 10.94], [-14.57, -2.42, 12.73], [-2.08, 0.71, 13.18], [-2.08, 3.84, 13.63], [-14.55, -5.45, 15.37], [-14.55, -2.42, 15.81], [-2.04, 0.71, 16.38], [-1.94, 2.54, 17.99], [-3.82, -0.13, 18.88], [-14.6, -1.66, 18.83], [-12.5, -2.13, 7.43], [-12.5, 1.32, 7.83], [-10.42, -0.99, 8.08], [-14.58, 0.6, 10.01], [-12.49, -1.66, 10.52], [-12.5, 1.44, 10.94], [-10.41, -2.42, 12.73], [-14.57, 0.71, 13.18], [-12.49, -1.63, 13.63], [-12.5, 0.06, 15.35], [-10.47, -2.38, 15.8], [-14.56, 0.57, 16.5], [-12.52, -2.93, 17.91], [-14.58, -5.02, 18.87], [-10.76, -2.9, 19.61], [-14.52, -4.47, 30.99], [-15.56, -1.74, 30.75], [-2.27, 1.63, 29.57], [-3.35, 4.46, 29.57], [-15.56, -1.74, 27.97], [-14.52, -4.47, 28.05], [-3.33, 4.42, 26.52], [-2.29, 1.67, 26.52], [-14.52, -4.48, 25.05], [-15.56, -1.75, 25.01], [-2.29, 1.69, 23.5], [-3.32, 4.41, 23.56], [-15.55, -1.73, 22.02], [-14.51, -4.46, 22.05], [-3.51, 4.6, 20.78], [-2.28, 1.7, 20.49], [-3.59, -0.37, 30.99], [-4.63, 2.36, 30.75], [-5.91, 0.26, 29.57], [-6.99, 3.09, 29.57], [-4.63, 2.36, 27.97], [-3.59, -0.37, 28.05], [-6.97, 3.05, 26.52], [-5.93, 0.3, 26.52], [-3.58, -0.35, 25.06], [-4.62, 2.37, 25.04], [-5.95, 0.34, 23.59], [-6.96, 3.07, 23.57], [-4.65, 2.34, 22.11], [-3.71, -0.31, 22.08], [-6.91, 3.14, 20.58], [-6.11, 0.31, 20.39], [-7.24, -1.74, 30.99], [-8.27, 0.99, 30.75], [-9.56, -1.1, 29.57], [-10.63, 1.72, 29.57], [-8.28, 0.99, 27.97], [-7.23, -1.74, 28.05], [-10.62, 1.68, 26.52], [-9.57, -1.06, 26.52], [-7.23, -1.74, 25.08], [-8.28, 1.0, 25.04], [-9.56, -1.06, 23.57], [-10.61, 1.67, 23.54], [-8.27, 1.05, 22.13], [-7.22, -1.69, 22.16], [-10.62, 1.66, 20.49], [-9.48, -1.1, 20.64], [-10.88, -3.1, 30.99], [-11.92, -0.37, 30.75], [-13.2, -2.47, 29.57], [-14.28, 0.36, 29.57], [-11.92, -0.37, 27.97], [-10.88, -3.11, 28.05], [-14.26, 0.32, 26.52], [-13.22, -2.43, 26.52], [-10.88, -3.12, 25.07], [-11.92, -0.39, 25.03], [-13.23, -2.45, 23.53], [-14.27, 0.28, 23.55], [-11.89, -0.44, 22.11], [-10.87, -3.19, 22.17], [-14.19, 0.3, 20.46], [-13.13, -2.65, 20.52]], "largest_force_eV_per_A": 0.02}, "notes_on_the_results": {"warnings": ["The crystals have begun to react or mix, and the values include that. These atoms have lost at least half of their shortest bonds to their own crystal, and are bonded to the other: 1 Ga of YGa₂ (from Ga to Pt)."]}, "run_times": ["structure search with the learned potential PET-MAD and D3 (124 atoms): 277 s on 16 vCPUs (AMD EPYC).", "r²SCAN+rVV10 relaxation of a slab in our DFT code, 5 runs (60 to 124 atoms): 111 to 860 s each on 16 vCPUs (AMD EPYC, Intel Xeon).", "r²SCAN+rVV10 single point of a slab in our DFT code, 5 runs (60 to 124 atoms): 44 to 279 s each on 16 vCPUs (AMD EPYC)."]}